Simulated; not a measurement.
{"formula": "Sb3AsS6", "space_group": "Pmc2_1", "property": "dielectric response", "method": {"name": "r²SCAN perturbation theory for the field, and r²SCAN+rVV10 finite displacements for the vibrations, at 0 K", "program": "dft", "known_error": "In our tests against measurements, in r²SCAN, electronic permittivities of main-group and closed-shell compounds were typically 4% too high (65 crystals), and static ones over 40 were from 6 to 130% too high, the largest worst (8, mostly measured at room temperature)."}, "notes": ["In our tests on crystals that have gaps under 1.5 eV and no Pb or Bi, the electronic permittivity was up to 40% off.", "The indices and the reflectance, at normal incidence, hold well below the gap and above the vibrations, and the polarisability is by Clausius and Mossotti's relation. A single permittivity is a mean over directions, and the single index and the reflectance follow from the mean electronic permittivity. The principal indices are listed lowest first, and the birefringence is their spread.", "Tensors have x along a and y in the plane of a and b, and a Born tensor is that of the atom at its site's listed position, with a row for each direction of the field. An element's sites are numbered in the structure's order.", "The listed frequencies are harmonic, at Γ and transverse, with each degenerate set given once. Stability away from Γ wasn't calculated.", "The static permittivity is for a cell that keeps its shape, so it leaves out any part from a piezoelectric strain.", "The values leave out spin–orbit coupling.", "The remaining notes are on the crystal's structure and ground state.", "Without spin–orbit coupling, a narrow gap in r²SCAN+rVV10 of a compound of Sb, Te, Hg or Tl can be too wide as well as too narrow."], "caution": "Some of these results are doubtful; see the notes after them.", "structure": {"cell": {"a": 3.766, "b": 11.061, "c": 11.528}, "sites": [["Sb", "2a", 0, 0.0827, 0], ["Sb", "2a", 0, 0.2861, 0.3198], ["Sb", "2b", 0.5, 0.2232, 0.6129], ["As", "2b", 0.5, 0.4296, 0.9162], ["S", "2a", 0, 0.0628, 0.6706], ["S", "2a", 0, 0.3148, 0.8452], ["S", "2a", 0, 0.3834, 0.512], ["S", "2b", 0.5, 0.1324, 0.4167], ["S", "2b", 0.5, 0.1965, 0.0947], ["S", "2b", 0.5, 0.4495, 0.257]], "relaxed_in": "r²SCAN+rVV10", "starting_structure": "a calculated one from the Materials Project"}, "values": {"static_permittivity": 79.3, "electronic_permittivity": 11.5, "ionic_permittivity": 67.8, "refractive_index": 3.39, "principal_refractive_indices": [2.797, 3.434, 3.849], "birefringence": 1.052, "reflectance_below_the_gap": 0.296, "electronic_polarisability_Å3_per_formula_unit": 44.6, "static_permittivity_tensor": [[178, 0, 0], [0, 48.5, 0], [0, 0, 11.5]], "electronic_permittivity_tensor": [[14.8, 0, 0], [0, 11.8, 0], [0, 0, 7.82]], "born_charges_e": [{"site": "Sb1", "mean": 4.24, "tensor": [[4.56, 0, 0], [0, 6.3, -1.95], [0, 0.12, 1.87]]}, {"site": "Sb2", "mean": 4.46, "tensor": [[6.7, 0, 0], [0, 3.8, -0.46], [0, -0.43, 2.88]]}, {"site": "Sb3", "mean": 4.49, "tensor": [[6.61, 0, 0], [0, 3.95, -0.44], [0, -0.41, 2.91]]}, {"site": "As", "mean": 3.79, "tensor": [[6.28, 0, 0], [0, 4.18, -0.99], [0, 0.31, 0.92]]}, {"site": "S1", "mean": -2.73, "tensor": [[-3.57, 0, 0], [0, -3.42, -1.31], [0, 0.11, -1.2]]}, {"site": "S2", "mean": -3.22, "tensor": [[-5.6, 0, 0], [0, -3.19, 0.06], [0, -0.18, -0.86]]}, {"site": "S3", "mean": -2.98, "tensor": [[-3.8, 0, 0], [0, -2.93, 0.78], [0, 1.0, -2.21]]}, {"site": "S4", "mean": -2.99, "tensor": [[-3.87, 0, 0], [0, -3.0, 0.9], [0, 0.84, -2.1]]}, {"site": "S5", "mean": -2.77, "tensor": [[-4.15, 0, 0], [0, -2.8, -0.43], [0, -0.63, -1.36]]}, {"site": "S6", "mean": -2.29, "tensor": [[-3.16, 0, 0], [0, -2.87, -0.85], [0, 0.18, -0.84]]}], "infrared_active_frequencies_cm-1": [35, 42, 44, 50, 50, 51, 61, 66, 73, 78, 89, 89, 96, 100, 111, 122, 127, 127, 129, 136, 159, 162, 183, 191, 193, 195, 210, 213, 219, 221, 248, 248, 252, 260, 261, 276, 279, 295, 308, 314, 315, 317, 324, 326, 329, 360, 368], "permittivity_that_each_adds": [0.17, 14.5, 2.96, 1.5, 17.6, 0.01, 0.23, 0.01, 0.12, 0.05, 0.22, 0.16, 3.82, 21.5, 0.03, 0.91, 0.24, 0.0, 0.61, 0.0, 0.07, 0.0, 0.01, 0.04, 0.41, 0.1, 0.13, 0.0, 0.22, 0.78, 0.21, 0.27, 0.36, 0.0, 0.11, 0.21, 0.01, 0.0, 0.02, 0.01, 0.04, 0.0, 0.1, 0.01, 0.0, 0.05, 0.04], "other_optical_frequencies_cm-1": [27, 46, 56, 59, 116, 177, 197, 210, 212, 248], "highest_polar_longitudinal_frequency_cm-1": 371}, "ground_state": {"method": "r²SCAN+rVV10", "program": "dft", "energy_above_hull_meV_per_atom": 20, "magnetic_order": "none"}, "notes_on_the_results": {"notes": ["The least direct gap is only 1.05 eV in r²SCAN, whose gaps are usually too narrow, so the electronic permittivity and the figures that follow from it may be too large. In our tests r²SCAN's ε∞ was 7% above measurement in GaAs, but 29% in Cu₂O, whose band edge has d states.", "Of the 67.8 that the ions add to the mean permittivity, 21.5 comes from the vibration at 100 cm⁻¹ (kinetic energy 68% S and 28% Sb), 17.6 from that at 50 cm⁻¹ (87% Sb and 12% S) and 14.5 from that at 42 cm⁻¹ (90% Sb). The lowest vibration that adds 0.1 or more is at 35 cm⁻¹ (64% Sb and 29% S), and adds 0.17. The polar vibrations' mean frequency, weighted by what each adds and taken over inverse squares, is 58 cm⁻¹.", "The lowest optical vibration's kinetic energy is 74% Sb and 16% S, and the highest one's 76% S and 18% As."]}, "run_times": {"this_property": ["r²SCAN+rVV10 finite-difference Γ-point phonons with their ground state, 2 runs (20 atoms): 6.5 min (48 k-points) and 19 min (216 k-points) on 16 vCPUs (AMD EPYC).", "r²SCAN DFPT permittivity and Born charges with their ground state (20 atoms, 48 k-points, further k-points of its own for the field's response): 6 s on one H100 GPU.", "Together these used 6.8 vCPU-hours and 6 s of an H100."]}}